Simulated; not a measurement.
{"step": "Si–H + H on an anion → bare Si + H₂, in a cell of charge +1", "site": "a dangling bond on Si, backed by two O and one Si", "place": "0.9 Å into the amorphous SiO₂ from interface 1, Si(001) under SiO₂", "stack": "SiO₂ on Si(001) (model 2)", "series": ["H that takes the H off one passivated site (at H134, a dangling bond on Si, backed by two O and one Si) in a stack of SiO₂ on Si(001) (model 2), by that H", "the step X–H + H on an anion → bare X + H₂, in a cell of charge +1 (X is the site's own atom), at the dangling bonds in a stack of SiO₂ on Si(001) (model 2)"], "model": "The clean cell has 257 atoms and is 12.2 × 12.2 Å in the plane. It repeats 18 Å of Si and 12 Å of amorphous SiO₂, with no vacuum. In the plane the Si has r²SCAN's lattice constant (a = 5.444 Å). The film is one small, fully bonded network of about 2.2 g/cm³, which stands in for the glass. The channel's atoms with one, two and three bonds to O number 5, 4 and 3 at interface 1, and 3, 4 and 5 at interface 2. The cell is one of 48 networks that were annealed by switching bonds under a model of springs, with six H atoms on chosen sorts of site. The learned potential PET-MAD relaxed the lowest, and r²SCAN chose among eight for a low energy, a clean gap, a small field in the channel and a usual density. The cell was aged until 47 anneals and pushes with PET-MAD proposed nothing that r²SCAN put 0.01 eV lower. r²SCAN then relaxed its atoms and its period. A real interface has many local structures, and this is only one.", "method": "Plane-wave PAW DFT in our DFT code, with waves that fade out about a cutoff of 510 eV and end at 561, the one k-point (¼, ¼, ¼) and 0.01 eV of Gaussian smearing. A model of springs sketched routes for this step, with its possible partners and the sides from which they meet. PET-MAD and another learned potential followed those, and proposed 6 routes. The meta-GGA r²SCAN took a single point at each one's top, and relaxed the ends of each, with all atoms free in a fixed lattice. It ran a climbing-image nudged elastic band of five inner images on 1 of them. The screened hybrid HSE06 then relaxed that route's ends and band again. The values in the double range-separated hybrid HISS are single points on HSE06's structures. A charge's periodic images are removed by this study's own solution of Komsa and Pasquarello's model for layered dielectrics. A band edge is the bulk's in the same functional, lined up by the potential in its layer. Every functional's start, top and end were solved with a search for lower electronic states. This is one step at one site of one model, and another mechanism can be lower. The energies have no vibrations, tunnelling or temperature.", "known_errors": "Against 10 measured activation energies of H₂'s reaction with dangling bonds and of the H's loss, with zero-point terms, HSE06 was 0.35 eV off on average (16% of their size). That missed our marks, but beat predicting no change between like cases. The others' mean misses were: HISS 0.36 eV (17%), r²SCAN 0.39 eV (18%). At the Si and Ge of a channel, its barriers counted from H₂ in the gas were on average 0.33 eV too low (21%), and its energies to free an H atom 0.48 eV too high (18%). Some of the measured barriers count from H₂ dissolved in the oxide, which could move that first error by 0.1 eV (6%) either way. Those are all in Si, SiGe, SiC or SiO₂, and no other material's, passivant's or step's energy was checked. This stack's HSE06 barrier for holes from Si into amorphous SiO₂, as a mean over its interfaces, is 0.73 eV (16%) under the median of 4 laboratories' measurements. This stack's HSE06 barrier for electrons from the valence edge of Si into amorphous SiO₂, as a mean over its interfaces, is 0.51 eV (12%) under the median of 2 laboratories' measurements. In 162 cases drawn at random, a wider search from another seed found a top over 0.1 eV lower in r²SCAN for 11, by up to 1.05 eV (65% of its barrier). In 124 cases, VASP's r²SCAN barrier on the same structures differed by 0.01 eV on average (0.9%). A site alone was relaxed once from the clean stack's structure, with no search for lower forms. ", "notes": ["In HSE06 and r²SCAN the step between the relaxed ends differs from its name, as Si120–O256 also breaks and Si133–O256 also forms.", "In r²SCAN another route's start, with the reactants placed otherwise, lies 0.07 eV under this one's, so the barrier from there is that much higher.", "In HSE06, HISS and r²SCAN the end has two holes in the stack's own bands, or on atoms further from the site. Its energy then may depend on this thin cell, so no barrier or reaction energy uses it."], "conventions": "The reaction energy is the end's less the start's. Each is this route's own local minimum, with the reactants or the products side by side, and their lowest form can lie well under it. Atoms keep their numbers in the clean stack, but for added ones and the site's own H, which follow those, and z runs across the layers. Each near atom is given in one periodic image, so a bond may cross the cell's edge. An IAO charge is an atom's charge in our DFT code's intrinsic atomic orbitals. This thin cell's gap is wider than the bulk's, so it can hold a carrier on atoms that it would leave in a thick layer.", "bonds_in_HSE06": {"broken": ["Si120–O256", "Si133–H258", "O244–H259"], "formed": ["Si133–O256", "H258–H259"]}, "barrier_eV": {"HSE06": 0.35, "HISS": 0.4, "r²SCAN": 0.26}, "eV over the neutral dangling bond alone, H₂ in the gas and a hole at the valence edge of Si": {"start": {"HSE06": -0.55, "HISS": -0.75, "r²SCAN": -0.19}, "top": {"HSE06": -0.21, "HISS": -0.34, "r²SCAN": 0.07}}, "agreement_of_the_functionals": {"spread_of_the_barrier": "0.14 eV, or 40% of HSE06's barrier"}, "paths": {"HSE06": {"distance_along_it_angstrom": [0.0, 0.64, 1.76, 2.8, 3.65, 4.06, 4.85], "uncorrected_energy_eV": [0.0, 0.36, -0.16, -0.83, -0.88, -0.94, -1.09], "lengths_angstrom": {"Si120–O256": [1.7, 1.71, 1.81, 2.04, 2.08, 2.55, 3.19], "Si133–O256": [3.39, 3.22, 2.33, 1.77, 1.76, 1.7, 1.66], "Si133–H258": [1.52, 1.7, 2.53, 3.26, 3.75, 3.76, 3.98], "O244–H259": [0.99, 1.35, 2.05, 2.34, 2.68, 2.67, 2.78], "H258–H259": [1.44, 0.91, 0.75, 0.74, 0.75, 0.75, 0.75]}}, "r²SCAN": {"distance_along_it_angstrom": [0.0, 0.59, 1.45, 2.09, 2.97, 3.69, 4.36], "uncorrected_energy_eV": [0.0, 0.27, -0.1, -0.68, -1.08, -1.24, -1.26], "lengths_angstrom": {"Si120–O256": [1.7, 1.71, 1.77, 1.95, 2.67, 3.1, 3.15], "Si133–O256": [3.36, 3.18, 2.61, 1.89, 1.69, 1.66, 1.66], "Si133–H258": [1.53, 1.7, 2.31, 2.82, 3.2, 3.49, 3.89], "O244–H259": [1.0, 1.35, 1.97, 2.08, 2.29, 2.47, 2.72], "H258–H259": [1.42, 0.91, 0.75, 0.74, 0.74, 0.74, 0.74]}}}, "hydrogen's_vibrations_in_r²SCAN": {"moving_atoms_with_all_others_held": ["H258", "H259"], "harmonic_modes_per_cm": {"start": [599, 810, 999, 1253, 1908, 2953], "top": ["411i", 576, 959, 1198, 1473, 2191], "end": [68, 146, 156, 209, 240, 4392]}, "zero_point_energy_to_add_eV": {"barrier": {"H": -0.132, "D": -0.093}, "reverse_barrier": {"H": 0.073, "D": 0.052}, "reaction_energy": {"H": -0.205, "D": -0.145}}}, "rates": {"about": "Estimates as (kT/h) exp(−barrier/kT), with any zero-point term above, and with no entropy or tunnelling. They are for atoms that already lie as at that end, so the supply of a reactant isn't in them. A barrier under 0.15 eV has none, nor has a path with no top between its ends, or an end that is held or that lies over a dip. The isotope ratio is from the harmonic partition functions of the modes above. An error of 0.1 eV is a factor of 18 at 125 °C, and of 6 at 400 °C.", "forward at 125 °C": {"log10_per_second": {"HSE06": 10.2, "HISS": 9.5}, "spread_in_decades": 0.7, "rate_over_that_with_D_for_every_moving_H": 3.2}, "forward at 400 °C": {"log10_per_second": {"HSE06": 11.5, "HISS": 11.1}, "spread_in_decades": 0.4, "rate_over_that_with_D_for_every_moving_H": 2.1}}, "electrons_in_HSE06": {"gap of Si, eV": 1.13, "start": {"iao_charges": {"H258": -0.22, "H259": 0.4, "Si133": 1.22, "O244": -0.75}}, "top": {"iao_charges": {"H258": -0.12, "H259": 0.24, "Si133": 1.29, "O244": -0.84}}, "end": {"iao_charges": {"H258": 0.02, "H259": -0.02, "Si133": 1.47, "O244": -0.92}}}, "ends_in_HSE06": {"start": [{"atom": "H258", "bonds_angstrom": {"Si133": 1.521}}, {"atom": "H259", "bonds_angstrom": {"O244": 0.993}}, {"atom": "Si133", "bonds_angstrom": {"H258": 1.521, "O234": 1.619, "O215": 1.633, "Si126": 2.448}, "bond_angles_degrees": [102.6, 103.2, 103.2, 110.7, 116.1, 118.4]}, {"atom": "O244", "bonds_angstrom": {"H259": 0.993, "Si140": 1.732, "Si146": 1.792}, "bond_angles_degrees": [105.7, 112.3, 141.0]}], "end": [{"atom": "H258", "bonds_angstrom": {"H259": 0.745}}, {"atom": "H259", "bonds_angstrom": {"H258": 0.745}}, {"atom": "Si133", "bonds_angstrom": {"O234": 1.628, "O215": 1.641, "O256": 1.655, "Si126": 2.422}, "bond_angles_degrees": [105.7, 107.9, 108.9, 109.2, 112.3, 112.6]}, {"atom": "O244", "bonds_angstrom": {"Si140": 1.616, "Si146": 1.617}, "bond_angles_degrees": [144.4]}]}, "near_atoms_in_HSE06_angstrom": {"start": {"H259": [-0.06, 0.47, 0.15], "H258": [-0.11, -0.97, 0.12], "O244": [-0.17, 1.41, -0.14], "Si133": [0.05, -1.83, -1.13], "Si146": [-1.32, 1.37, -1.52], "Si140": [0.95, 2.48, 0.65], "O211": [2.63, -0.07, -1.22], "O215": [1.58, -2.38, -1.02], "Si126": [-0.5, -0.28, -2.94], "O220": [-2.71, 1.13, -0.77], "H141": [0.68, 2.29, 2.07], "O200": [2.4, 1.98, 0.24], "O234": [-1.01, -3.02, -0.87], "Si153": [3.0, -1.59, -0.89], "O197": [-2.69, 1.47, 1.81], "Si157": [3.26, 1.41, -1.04], "O209": [-1.21, 2.83, -2.11], "Si162": [-3.62, 1.03, 0.58], "O224": [0.62, 3.9, 0.04], "Si9": [-1.88, -3.86, 0.25], "O243": [-3.2, -2.97, 0.6], "O250": [0.95, 0.4, 4.36], "O246": [-0.94, -4.24, 1.51], "O203": [-0.92, -1.36, 4.55], "O256": [0.61, -3.55, -3.99], "Si120": [2.15, -3.12, -4.57], "Si115": [-0.89, -4.03, -4.62]}, "top, those over 0.1 Å from the start": {"H259": [0.0, 0.0, 0.0], "H258": [0.01, -0.9, 0.14], "O244": [-0.14, 1.33, -0.2], "Si133": [0.08, -1.83, -1.28], "Si140": [0.9, 2.36, 0.62], "H141": [0.64, 2.18, 2.04], "O234": [-1.01, -2.9, -0.8]}, "end, those over 0.1 Å from the start": {"H259": [0.3, -0.92, 1.33], "H258": [0.37, -1.5, 1.79], "Si133": [0.1, -2.47, -2.06], "Si146": [-1.22, 1.29, -1.38], "Si140": [0.85, 2.36, 0.63], "O211": [2.52, -0.1, -1.17], "O215": [1.62, -2.51, -1.44], "Si153": [2.94, -1.64, -1.05], "O209": [-1.24, 2.69, -2.19], "Si9": [-1.82, -3.81, 0.18], "O243": [-3.18, -2.98, 0.49], "O256": [0.04, -3.5, -3.35], "Si120": [2.78, -2.9, -4.87], "Si115": [-1.13, -4.03, -4.44]}}, "run_times": ["r²SCAN relaxation in our DFT code (257 atoms): 65 s on 16 vCPUs (AMD EPYC).", "r²SCAN single point with a search for lower states in our DFT code, 5 runs (256 to 258 atoms): 113 to 292 s each on 16 vCPUs (AMD EPYC, Intel Xeon).", "sketches of the reaction's routes from a model of springs: 4 s on 2 vCPUs (AMD EPYC).", "searches for saddles and their ends with a learned potential, and not DFT (258 atoms): 31 s on one shared H100.", "r²SCAN single point in our DFT code, 6 runs (258 atoms): 38 to 85 s each on 16 vCPUs (AMD EPYC, Intel Xeon).", "r²SCAN relaxation of a reaction's end in our DFT code, 13 runs (256 to 258 atoms): 78 to 394 s each on 16 vCPUs (AMD EPYC, Intel Xeon).", "search of the reaction's routes with the learned potential PET-MAD (258 atoms): 1,086 s on 16 vCPUs (AMD EPYC).", "r²SCAN elastic band in our DFT code (258 atoms): 1,842 s on 16 vCPUs (Intel Xeon).", "HSE06 relaxation in our DFT code (257 atoms): 22 s on one H200.", "HSE06 single point with a search for lower states in our DFT code, 4 runs (257 to 258 atoms): 31 to 37 s each on one H200.", "HSE06 relaxation of a reaction's end in our DFT code, 2 runs (258 atoms): 13 to 16 s each on one H200.", "HSE06 elastic band in our DFT code (258 atoms): 103 s on one H200.", "HSE06 relaxation of a reaction's end in our DFT code (256 atoms): 26 s on one H100.", "HSE06 single point with a search for lower states in our DFT code (256 atoms): 44 s on one H100.", "HISS single point with a search for lower states in our DFT code, 4 runs (257 to 258 atoms): 45 to 46 s each on one H200.", "HISS single point with a search for lower states in our DFT code (256 atoms): 62 s on one H100.", "r²SCAN displacements of hydrogen in our DFT code, 3 runs (258 atoms): 240 to 574 s each on 16 vCPUs (AMD EPYC, Intel Xeon)."]}